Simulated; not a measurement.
{"formula": "MgMnO2", "space_group": "P2_1/m", "property": "relaxed structure and formation energy", "method": {"name": "r²SCAN+U (U = 1.7 eV on Mn)", "program": "dft", "known_error": "On oxides and halides with a U in our tests, it missed measured formation enthalpies by 0.03 eV per atom and volumes by 1% on average. Its competing phases and elements may have used any of our builds. Put on one zero, their energies agreed within 0.13 meV per atom in nine of ten, but about one magnetic run in fifty ended in another state."}, "notes": ["A learned potential took the relaxation's first steps, and DFT finished it. No distortion of lower symmetry was looked for, except any that an order of spins or orbitals brings, so the crystal may be unstable against one.", "The hull is built from a list of measured and predicted phases of these elements, in the same method. Most of those were relaxed by a learned potential and then loosely by DFT, which in a few left the potential's cell as it was.", "The energies of the metals with a U, and of O₂, F₂ and Cl₂, each have a shift that is fitted to measured formation enthalpies.", "A label such as Mg1 counts that element's sites, in the structure's order.", "The formation energy is relative to hcp Mg, Mn's fitted energy and O₂'s fitted energy.", "The relaxed crystal is itself among the listed phases, one from the Materials Project.", "A non-collinear magnetic order, of which none was calculated, may be lower.", "Its gap is called direct or indirect in the zone of the magnetic cell, which is twice as large as the crystal's primitive cell and folds its bands.", "In our tests on oxides of divalent Mn or Ni, the gap in r²SCAN with a U was mostly too narrow, by up to 1.8 eV.", "r²SCAN+U can choose the wrong magnetic order, or give one to a crystal that really has none."], "caution": "Some of these results are doubtful; see the notes after them.", "values": {"formation_energy_eV_per_atom": -2.489, "energy_above_hull_meV_per_atom": 19, "band_gap_eV": 2.84, "gap_is_direct": false, "least_direct_gap_eV": 2.92, "density_g_per_cm3": 4.55, "volume_Å3_per_atom": 10.15, "magnetic_order": "antiferromagnetic", "kind_of_order_is_decided_in_this_method": true, "net_moment_μB_per_formula_unit": 0.0, "dimensions_of_bonding": 3, "is_polar": false, "nearest_neighbours_Å": {"Mg–O": 2.11, "Mn–O": 2.19}, "neighbours": {"Mg1 and Mg2": "6 O at 2.11 to 2.15 Å [MgO₆ octahedron, angles 87 to 93°]", "Mn1 and Mn2": "6 O at 2.19 to 2.24 Å [MnO₆ octahedron, angles 86 to 94°]", "O1 and O3": "3 Mg at 2.11 to 2.12 Å and 3 Mn at 2.21 to 2.23 Å", "O2": "1 Mg at 2.13 Å and 5 Mn (4 at 2.19 and 1 at 2.24 Å)", "O4": "5 Mg (1 at 2.11, 2 at 2.14 and 2 at 2.15 Å) and 1 Mn at 2.20 Å"}, "shortest_distances_of_other_pairs_Å": {"Mg–Mg": 3.01, "Mn–Mn": 3.02, "Mg–Mn": 3.03}, "lowest_mixture_of_other_formulas": [{"formula": "MgO", "space_group": "Fm-3m", "share_of_atoms": 0.5, "formation_energy_eV_per_atom": -3.047, "structure_is_from": "the Materials Project"}, {"formula": "MnO", "space_group": "Fm-3m", "share_of_atoms": 0.5, "formation_energy_eV_per_atom": -1.97, "structure_is_from": "the Materials Project"}], "energy_above_that_mixture_meV_per_atom": 19}, "structure": {"cell": {"a": 7.499, "b": 3.045, "c": 7.55, "beta": 109.65}, "sites": [["Mg", "2e", 0.0622, 0.25, 0.1827], ["Mg", "2e", 0.3106, 0.25, 0.9401], ["Mn", "2e", 0.5604, 0.25, 0.6908], ["Mn", "2e", 0.8156, 0.25, 0.4352], ["O", "2e", 0.0617, 0.25, 0.7018], ["O", "2e", 0.3053, 0.25, 0.4302], ["O", "2e", 0.5647, 0.25, 0.1749], ["O", "2e", 0.8171, 0.25, 0.9419]], "relaxed_in": "r²SCAN+U (U = 1.7 eV on Mn)", "before_relaxation": {"source": "a calculated one from the Materials Project", "space_group": "P2_1/m", "cell": {"a": 7.593, "b": 3.099, "c": 7.616, "beta": 109.43}, "sites": [["Mg", "2e", 0.0615, 0.25, 0.1827], ["Mg", "2e", 0.3099, 0.25, 0.9378], ["Mn", "2e", 0.5635, 0.25, 0.6944], ["Mn", "2e", 0.8148, 0.25, 0.437], ["O", "2e", 0.0623, 0.25, 0.6999], ["O", "2e", 0.3056, 0.25, 0.4289], ["O", "2e", 0.564, 0.25, 0.1759], ["O", "2e", 0.8183, 0.25, 0.9442]]}}, "notes_on_the_results": {"notes": ["Through its 6 O, each Mg shares edges with 7 Mg and 5 Mn, and corners with 2 Mg (Mg–O–Mg 178°) and 4 Mn. Through its 6 O, each Mn shares edges with 5 Mg and 7 Mn, and corners with 4 Mg and 2 Mn (Mn–O–Mn 177°).", "Another structure of this formula, one from the Materials Project in space group R-3m, is level with the crystal, and has nearly the same volume.", "In its magnetic order, a distortion shifts atoms by up to 0.03 Å, which is averaged out in the structure that is given. Before that averaging, Mn2 has 6 O at 2.18 to 2.23 Å; Mn1 has 6 O at 2.18 to 2.24 Å.", "Occupations of the d shells' natural orbitals, out of 1 for each spin, with U = 1.7 eV on Mn: Mn1, majority 1.00 × 3, 0.99 × 2 and minority 0.10 × 2, 0.04 × 3; Mn2, majority 1.00 × 3, 0.99 × 2 and minority 0.10 × 2, 0.04 × 3."]}, "run_times": {"relaxation_and_ground_state": ["The learned potential PET-OMat, first guess at the structure, which DFT may not use (16 atoms): 8 s on 4 vCPUs (Intel Xeon).", "r²SCAN+U single point, 16 runs (spin-polarised): from 13 s (16 atoms, 40 k-points, light settings) to 27 s (32 atoms, 20 k-points, light settings) on 4 vCPUs (Intel Xeon), summing to 4.9 min.", "r²SCAN+U single point, 19 runs (spin-polarised): from 6 s (32 atoms, 24 k-points, light settings) to 95 s (32 atoms, 120 k-points) on 16 vCPUs (Intel Xeon), summing to 5.8 min.", "r²SCAN+U relaxation, 3 runs (spin-polarised, 5 steps): from 13 s (16 atoms, 60 k-points) to 35 s (32 atoms, 30 k-points) on 16 vCPUs (Intel Xeon), summing to 76 s.", "r²SCAN+U single point with band energies, 2 runs (32 atoms, 120 k-points, spin-polarised): 97 s (bands at 44 k-points) and 3.5 min (bands at 139 k-points) on 16 vCPUs (Intel Xeon).", "Together these used 3.6 vCPU-hours."]}}